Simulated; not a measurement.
{"formula": "YAlTeO6", "space_group": "P-31c", "property": "point defect", "of": {"defect": "Si on Al's site"}, "method": {"name": "r²SCAN supercell at one k-point, searched from several starting structures in PBEsol, corrected for its size, and set against HSE06's band edges", "program": "VASP 6.6.1, with our DFT code for the band edges and the permittivity, and pydefect 0.10.1 for the correction"}, "notes": ["Charges from +1 to −1 were calculated, in a supercell of 72 atoms whose images lie 9.8 Å apart. There, at one mean-value k-point, away from Γ, VASP relaxed ten defect structures with PBEsol, and then, with r²SCAN, the best at each charge that the defect held. A relaxation stops, often at its first step in the second functional, once it is predicted to gain under 4 meV more in the first or 8 meV in the second, and that gain is counted. One that runs out of steps may have up to 50 meV left. The size correction (after Kumagai and Oba) uses a static permittivity of 11.0 to 12.0 by axis.", "Only the nearest neighbours are listed, so longer bonds may be left out.", "The remaining notes are on the crystal's structure and ground state.", "The gap in r²SCAN is typically 20 to 30% too narrow, by our tests."], "caution": "Some of these results are doubtful; see the notes after them.", "values": {"stable_charges": null, "transition_levels": null, "formation_energy_with_fermi_level_at_valence_band_top_eV": null, "formation_energy_with_fermi_level_in_mid_gap_eV": null}, "structure": {"cell": {"a": 5.017, "c": 9.79}, "sites": [["Y", "2b", 0, 0, 0], ["Al", "2c", "1/3", "2/3", 0.25], ["Te", "2d", "2/3", "1/3", 0.25], ["O", "12i", 0.002, 0.3666, 0.1421]], "relaxed_in": "r²SCAN", "starting_structure": "a calculated one from the Alexandria database"}, "ground_state": {"method": "r²SCAN", "program": "our DFT code", "energy_above_hull_meV_per_atom": 0, "magnetic_order": "none"}, "notes_on_the_results": {"notes": ["The band edges are HSE06's, by our DFT code, 5.6 eV apart. Aligned by the mean electrostatic potential, HSE06's valence-band top lies 0.85 eV below r²SCAN's, and its conduction-band bottom 0.34 eV above r²SCAN's, whose gap is 4.44 eV with the supercell's settings. These values leave out spin–orbit coupling, which hardly changes the ground state's gap. Unless it is said below, a deep level stays put while those edges move, so its depth changes by that edge's shift.", "The defect's levels aren't settled, since at a charge of −1 a run didn't finish or didn't settle.", "The study goes on without counting those runs of the defect, so none of the numbers below is settled. As the Fermi level rises through the gap, the defect's charge goes from +1 to −1. (+1/−1) lies 4.45 eV above the valence-band top and 1.19 eV below the conduction-band bottom. It takes more than one electron at once (negative U), and there the charge 0 lies 0.17 eV higher. A missing state could only deepen the donor level.", "At a charge of +1, it has 6 O at 1.81 Å, where Al had 6 O at 1.91 Å. At a charge of −1, it has 6 O at 1.73 to 1.85 Å, where Al had 6 O at 1.91 Å.", "Formation energy, not settled: 0.63 eV with the Fermi level in mid-gap (−2.19 eV at the valence-band top and 1.07 eV at the conduction-band bottom), under the conditions of growth that favour the defect most, with chemical potentials, counted from the elements at 0 K, of −6.86 eV for Si and −6.96 eV for Al, in equilibrium with O₂ gas at 1000 K and 1 bar, solid Y₂TeO₆ from the Materials Project, solid SiO₂ from the Materials Project and solid Y₂Te₄O₁₁ from the Materials Project. Where the energy is below zero, the defect would form until it had moved the Fermi level.", "At a charge of −1 the defect can capture a hole from the valence-band top, which frees 4.28 eV. Its luminescence isn't settled, since its levels aren't, so these numbers are only for information. The atoms then move, by 1.5 amu^½ Å in mass-weighted distance, and give 1.20 eV to phonons, so the emission peaks at 3.08 eV. Of that relaxation, 0.38 eV is the correction for the cell's size, mostly for the ions' polarisation beyond it. The motion and its forces are only those within the cell. By the forces that set off that motion, the phonons' mean energy is 70 meV, and so the Huang–Rhys factor is 17. That makes the band 0.68 eV wide at half its height in the cold, and 0.73 eV at 300 K. The two states' parabolas cross 2.0 eV up, which is the classical barrier to capture without light. Any error in HSE06's gap passes into these energies. This capture is at the level (0/−1), 4.28 eV above the valence-band top and 1.36 eV below the conduction-band bottom. That isn't among the levels above, since the state at a charge of 0 misses being stable by 0.17 eV where it comes nearest. In that state, with one unpaired electron and 82% of the atoms' spin on one Te and five O, it has 6 O at 1.76 to 1.83 Å, where Al had 6 O at 1.91 Å.", "At a charge of −1 at least one starting structure didn't settle, or rearranged the whole cell, and is left out."], "on_the_method": {"known_error": "Twenty donors' levels were 0.15 eV from measured ones on average, but the seven deeper than 0.1 eV were 0.4 off and the worst 1.4; formation energies were 0.5 eV off for Schottky and Frenkel pairs, nearly all in halides, and a like calculation of neutral oxygen vacancies was 0.8 eV off."}}, "run_times": {"this_property": ["Our DFT code, r²SCAN single point (18 atoms, 48 k-points): 6 s on 4 vCPUs (Intel Xeon 6975P-C).", "Our DFT code, HSE06 single point with band energies (18 atoms, 32 k-points, bands at 1 k-point): 27 s on 16 vCPUs (AMD EPYC).", "Our DFT code, r²SCAN single point with band energies (18 atoms, 108 k-points, bands at 4 k-points): 12 s on 4 vCPUs (Intel Xeon 6975P-C).", "Our DFT code, r²SCAN DFPT Γ-point phonons, permittivity and Born charges with their ground state (18 atoms, 48 k-points, further k-points of its own for the field's response): 51 s on 4 vCPUs (AMD EPYC 9R45).", "pydefect, finite-size charge corrections, 9 runs: 2 to 3 s each on 4 vCPUs, summing to 20 s.", "Its runs, timed or not, include those on the perfect crystal, and any on an element, but not those behind its hull of competing phases."]}}